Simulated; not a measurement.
{"formula": "Y2MnPt4Al3", "space_group": "P-4m2", "property": "magnetic moments under pressure", "method": {"name": "r²SCAN, from cells of slightly less and more volume with the shape and atoms relaxed, at 0 K", "program": "dft", "known_error": "In our tests of r²SCAN on three strongly magnetic metals, the net moment's fall with pressure was within 12% of the measured one in two of them, but three times too small in YFe₂, and in 29 crystals whose d ln m/d ln V was 1 or more, another meta-GGA found no magnetic order in half, and typically differed by a factor of two in the rest."}, "notes": ["The values leave out spin–orbit coupling.", "The remaining notes are on the crystal's structure and ground state.", "r²SCAN can give a metal moments that are too large, or that the real one lacks, and can choose the wrong order."], "caution": "Some of these results are doubtful; see the notes after them.", "structure": {"cell": {"a": 4.111, "c": 10.801}, "sites": [["Y", "2g", 0, 0.5, 0.2495], ["Mn", "1a", 0, 0, 0], ["Pt", "1c", 0.5, 0.5, 0.5], ["Pt", "1d", 0, 0, 0.5], ["Pt", "2g", 0, 0.5, 0.8573], ["Al", "1b", 0.5, 0.5, 0], ["Al", "2g", 0, 0.5, 0.6306]], "relaxed_in": "r²SCAN", "starting_structure": "a calculated one from the Alexandria database"}, "values": {"log_moment_slope_with_log_volume": 0.52, "hydrostatic_bulk_modulus_GPa": 134}, "ground_state": {"method": "r²SCAN", "program": "dft", "energy_above_hull_meV_per_atom": 32, "magnetic_order": "antiferromagnetic"}, "notes_on_the_results": {"notes": ["With 2% less and more volume (steps of 0.02 in ln V), and the shape and atoms relaxed, in the same magnetic order, the pressure changes by +2.80 and −2.55 GPa, which is a bulk modulus of 134 GPa. Each 1% of volume changes a by 0.35% and c by 0.31%.", "The integral of the spin density's size, which is 0.49 μB per atom, changes by −1.07% when squeezed and by +1.02% when stretched, so d ln m/d ln V is 0.52.", "Its elastic constants didn't settle whether the structure is mechanically stable, and these results are for it with its symmetry kept."]}, "run_times": {"this_property": ["r²SCAN relaxation in a fixed cell, 7 runs (20 atoms, 243 k-points, spin-polarised): from 65 s to 2.4 min (both of those: 3 steps) on 16 vCPUs, summing to 11 min."]}}